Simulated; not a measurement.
{"formula": "PtSe", "space_group": "P4_2/mmc", "property": "band gap", "method": {"name": "HSE06, without phonons or spin–orbit coupling, but for the values that name the coupling", "program": "dft", "known_error": "In our tests on nine compounds of Pd, Pt or Ir without moments, none an oxide, fluoride or chloride, HSE06 missed the measured gap by 0.3 eV on average, either way."}, "notes": ["The change that spin–orbit coupling makes to the gap is from HSE06 made self-consistent with it.", "The remaining notes are on the crystal's structure and ground state.", "The ground state's two gaps alone don't show whether spin–orbit coupling has inverted the bands."], "structure": {"cell": {"a": 3.669, "c": 6.433}, "sites": [["Pt", "2c", 0, 0.5, 0], ["Se", "2e", 0, 0, 0.25]], "relaxed_in": "r²SCAN", "starting_structure": "a calculated one, made by putting other elements into a structure from the Materials Project or the Crystallography Open Database and relaxing it with the learned potential PET-OMat"}, "values": {"band_gap_eV": 0.93, "gap_type": "indirect", "valence_top_at": "X", "conduction_bottom_at": "M", "least_direct_gap_eV": 1.26, "least_direct_gap_at": "M", "band_gap_with_spin_orbit_eV": 1.07, "least_direct_gap_with_spin_orbit_eV": 1.19}, "ground_state": {"method": "r²SCAN", "program": "dft", "energy_above_hull_meV_per_atom": 17, "band_gap_eV": 0.2, "band_gap_with_spin_orbit_eV": 0.29, "magnetic_order": "none"}, "run_times": {"this_property": ["HSE06 single point with band energies (4 atoms, 216 k-points, bands at 3 k-points): 37 s on 16 vCPUs (AMD EPYC).", "HSE06 single point (4 atoms, 216 k-points): 13 s on 16 vCPUs (AMD EPYC).", "HSE06+SOC single point (4 atoms, 216 k-points): 70 s on 16 vCPUs (AMD EPYC).", "Together these used 32 vCPU-minutes."]}}